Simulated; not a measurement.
{"formula": "Gd4O4Se3", "space_group": "Amm2", "property": "orbital make-up of the electronic states", "method": {"name": "r²SCAN, with Löwdin's projections of the states", "program": "our DFT code", "known_error": "In our tests on 61 crystals, our DFT code and VASP agreed within 0.05 eV on a centre and 1 point on a share nine times in ten, but another choice of orbitals often changes a share by 10 to 60% of itself, and typically moves a centre by 0.1 eV, or by 0.3 for an early metal's d and 0.7 for a metal's p."}, "notes": ["Our DFT code projects the states on free atoms' orbitals, made orthogonal by Löwdin's method, and our own script averages over energy, so counts and shares are approximate.", "A shell's centre is the mean energy of the middle 80% of its filled states, over all its element's atoms, and its marks are the means around their 10% and 90% points. Its count includes its share of the bonds, so a formally empty shell has one too.", "What a shell has below the lowest energy that is counted, as in the 2s bands of N, O and F, is left out, so its count can be short.", "r²SCAN puts Gd's filled 4f states about 3 eV too high, and its empty ones too low.", "Energies are from the valence-band top, and states are counted down to −12 eV. A shell may have gaps between its marks, so its centre is a mean and needn't be a level. Weight in a distant band can pull a mark far out, and the centre too.", "The shares of the highest filled and the lowest empty state are means over any states that are degenerate with them. Those within 0.3 eV can differ, since a flatter band nearby can outweigh that state.", "The rest of the states lies in shells that aren't named, such as most elements' outer s, or in no orbital, as between the atoms. Most metals' empty p shells aren't projected on, so their neighbours' counts and shares take in part of that weight.", "The d shell of Gd is wide enough to take in part of the neighbours' states, so its weight in the filled states can be too high.", "These states are calculated without spin–orbit coupling, which would split Gd 4f and Se 4p.", "The remaining notes are on the crystal's structure and ground state.", "The gap in r²SCAN is typically 20 to 30% too narrow, by our tests.", "r²SCAN can choose the wrong magnetic order, or give one to a crystal that really has none."], "structure": {"cell": {"a": 8.355, "b": 3.899, "c": 12.6}, "sites": [["Gd", "2a", 0, 0, 0], ["Gd", "2b", 0.5, 0, 0.0169], ["Gd", "4c", 0.2371, 0, 0.6801], ["O", "2a", 0, 0, 0.5869], ["O", "2b", 0.5, 0, 0.6146], ["O", "4c", 0.2444, 0, 0.0848], ["Se", "2a", 0, 0, 0.3108], ["Se", "4c", 0.3525, 0, 0.3535]], "relaxed_in": "r²SCAN", "starting_structure": "a calculated one, made by putting other elements into a structure from the Materials Project or the Crystallography Open Database and relaxing it with the learned potential PET-OMat"}, "values": {"filled_shells": {"Gd 5d": {"electrons_per_atom": 1.3, "centre_eV": -3.63, "lower_mark_eV": -4.9, "upper_mark_eV": -1.7}, "Gd 4f": {"electrons_per_atom": 7.1, "centre_eV": -4.15, "lower_mark_eV": -4.5, "upper_mark_eV": -3.6}, "O 2p": {"electrons_per_atom": 4.8, "centre_eV": -3.5, "lower_mark_eV": -4.7, "upper_mark_eV": -2.2}, "Se 4p": {"electrons_per_atom": 4.5, "centre_eV": -2.44, "lower_mark_eV": -4.7, "upper_mark_eV": -0.8}}, "shares_within_0.3_eV_of_the_valence_band_top_percent": {"Se 4p": 83, "Gd 5d": 8, "O 2p": 3, "Gd 4f": 2, "the rest": 4}, "shares_within_0.3_eV_of_the_conduction_band_bottom_percent": {"Se 4p": 70, "Gd 5d": 11, "Gd 4f": 5, "O 2p": 1, "the rest": 13}, "shares_of_the_highest_filled_state_percent": {"Se 4p": 87, "Gd 5d": 7, "O 2p": 3, "Gd 4f": 3, "the rest": 1}, "shares_of_the_lowest_empty_state_percent": {"Se 4p": 66, "Gd 5d": 11, "Gd 4f": 4, "O 2p": 1, "the rest": 18}}, "ground_state": {"method": "r²SCAN", "program": "our DFT code", "energy_above_hull_meV_per_atom": 0, "magnetic_order": "ferrimagnetic"}, "notes_on_the_results": {"notes": ["The remaining notes are on the crystal's structure and ground state.", "Its opposed Gd moments are equal, as in an antiferromagnet, and it counts as ferrimagnetic only because no symmetry relates their sites."]}, "run_times": {"this_property": ["Our DFT code, r²SCAN single point with density of states (11 atoms, 147 k-points, 1,575-point k-mesh for the density of states, spin-polarised): 72 s on 16 vCPUs (AMD EPYC)."]}}